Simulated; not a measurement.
{"formula": "La2YMg3Ir2Pt", "space_group": "Amm2", "property": "optical response and colour of a metal", "method": {"name": "r²SCAN", "program": "dft", "known_error": "In our tests on 21 metals, its reflectance near 633 nm missed the measured one by 4 percentage points in the median, but by 19 to 28 in copper, TiN and AuAl₂, and in an earlier test by 38 in VN."}, "notes": ["The spectrum is that of independent particles, without local fields or spin–orbit coupling. The free electrons' damping isn't calculated, but taken as 0.1 eV. The transitions between bands are smeared by 0.1 eV, and their lifetimes, which would smooth peaks and dips, are left out.", "A reflectance is a flat surface's at normal incidence, and the colour is that of its mirror reflection in daylight. They and ε are means over polarisations. The film is free-standing and has that mean ε, and the sunlight is AM1.5G. The sphere is far smaller than the wavelength, and a value for a range is a mean over photon energy.", "r²SCAN misplaces the f levels of La, so the transitions from or to them are unreliable.", "The lowest plasmon is taken as the first energy at which ε₁ rises through zero with an ε₂ under 2, or under 5 if that zero is sharp. The strongest peak of energy loss can lie far higher. Over 8 eV ε₁ often grazes zero, so the plasmon can be many eV wide, and another zero could have counted. Its energy hasn't been tested against measurement."], "values": {"unscreened_plasma_energy_of_free_electrons_eV": 2.77, "least_unscreened_plasma_energy_over_polarisations_eV": 2.28, "polarisation_of_plasmon_and_onset": "along a", "lowest_plasmon_eV": 12.25, "interband_onset_eV": null, "reflectance_percent": {"450 nm": 53, "550 nm": 53, "633 nm": 55, "650 nm": 55}, "permittivity_at_633_nm": {"ε1": -1.2, "ε2": 18}, "interband_ε2": {"0.5 eV": 72, "0.75 eV": 59, "1 eV": 45, "1.25 eV": 33, "1.5 eV": 25, "2 eV": 19, "3 eV": 13, "5 eV": 7.4}, "plasmonic_quality_−ε1/ε2_at_633_nm": 0.06, "colour_CIELAB": {"L*": 79, "a*": 0, "b*": 0, "C*": 0}, "sunlight_absorbed_by_an_opaque_piece_percent": 40, "daylight_through_a_10_nm_film_percent": 24, "width_of_hyperbolic_range_eV": 0.0, "absorption_of_a_small_sphere_in_water_um2_per_um3": {"400 to 700 nm": 16, "700 to 1350 nm": 4.9}, "mean_interband_ε2_from_800_to_2500_nm": 45}, "structure": {"cell": {"a": 4.107, "b": 13.022, "c": 7.41}, "sites": [["La", "4d", 0, 0.2106, 0], ["Y", "2a", 0, 0, 0.3742], ["Mg", "2b", 0.5, 0, 0.0334], ["Mg", "4e", 0.5, 0.1169, 0.6641], ["Ir", "4e", 0.5, 0.1627, 0.2861], ["Pt", "2a", 0, 0, 0.7803]], "relaxed_in": "r²SCAN", "starting_structure": "a calculated one from the Open Quantum Materials Database"}, "ground_state": {"method": "r²SCAN", "program": "dft", "energy_above_hull_meV_per_atom": 0, "magnetic_order": "none"}, "notes_on_the_results": {"notes": ["The free electrons' plasma energy is 2.77 eV (3.4 along a, 2.5 along b and 2.3 along c). The plasmon is given for light polarised along a, where the crystal conducts best. That polarisation's ε₁ first rises through zero at 1.32 eV, but with an ε₂ of 22 that is too damped to count as a plasmon. The lowest zero that is sharp, or has little loss, is the plasmon at 12.25 eV.", "For light polarised along a, the ε₂ of the transitions between bands is already over 1 at 0.3 eV, the lowest energy that is looked at, so no onset is given. A clear window, in which it stays under 1 just above the plasmon, is looked for only where the plasmon lies under 5 eV.", "At 633 nm, by axis, ε is 3.1 + 21i along a, −5.3 + 15i along b and −1.3 + 19i along c. Depending on the polarisation, it reflects 52% along a, 57% along b and 54% along c, a contrast of 5 points.", "The absorption of a small sphere of it in water has no strong, clear peak between 0.5 and 5 eV, but rises to 73 μm² per μm³ by 5 eV. The sphere's plasmon needs ε₁ near −3.5 and a small ε₂.", "From 1.33 eV to 2.35 eV, ε₁ is negative for one polarisation and positive for another, and that is the widest of several such stretches. But to count as hyperbolic it has to be larger in size than ε₂ in both, and no such range is 0.05 eV wide. Within that stretch it comes nearest at 1.96 eV, where ε is 3.1 + 21i along a, −5.2 + 15i along b and −1.3 + 19i along c."]}, "run_times": {"this_property": ["r²SCAN single point with independent-particle optics (9 atoms, 288 k-points, 72-point k-mesh for the optics, 161 bands, k·p interpolation between the k-points): 2.5 min on 4 vCPUs (AMD EPYC)."]}}